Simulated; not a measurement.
{"formula": "PrTbO2Br2", "space_group": "P4mm", "property": "relaxed structure and formation energy", "method": {"name": "r²SCAN+rVV10", "program": "our DFT code", "known_error": "On layered crystals in our tests, it missed measured formation enthalpies by 0.08 eV per atom and volumes by 1.9% on average. Its competing phases and elements may have used any of our builds. Put on one zero, their energies agreed within 0.13 meV per atom in nine of ten, but about one magnetic run in fifty ended in another state."}, "notes": ["The hull is built from a list of measured and predicted phases of these elements, in the same method. Most of those were relaxed by a learned potential and then loosely by DFT, which in a few left the potential's cell as it was.", "A label such as Br1 counts that element's sites, in the structure's order.", "Our list of phases has no other structure of this formula, so none was compared.", "Pr and Tb are calculated as trivalent, with their 4f electrons held in the core, so those moments and levels are left out. Their PAW files are pslibrary's, regenerated with an added f projector that was set by agreement with VASP.", "The gap in r²SCAN+rVV10 is usually too narrow, unless a real 4f level lies inside it."], "structure": {"cell": {"a": 3.96, "c": 7.845}, "sites": [["Pr", "1a", 0, 0, 0], ["Tb", "1b", 0.5, 0.5, 0.2988], ["O", "2c", 0.5, 0, 0.1614], ["Br", "1a", 0, 0, 0.503], ["Br", "1b", 0.5, 0.5, 0.8035]], "relaxed_in": "r²SCAN+rVV10", "before_relaxation": {"source": "a calculated one from the Open Quantum Materials Database", "space_group": "P4mm", "cell": {"a": 3.922, "c": 8.416}, "sites": [["Pr", "1a", 0, 0, 0], ["Tb", "1b", 0.5, 0.5, 0.2834], ["O", "2c", 0.5, 0, 0.1509], ["Br", "1a", 0, 0, 0.4776], ["Br", "1b", 0.5, 0.5, 0.8061]]}}, "values": {"formation_energy_eV_per_atom": -3.226, "energy_above_hull_meV_per_atom": 17, "band_gap_eV": 4.74, "gap_is_direct": true, "least_direct_gap_eV": 4.74, "density_g_per_cm3": 6.64, "volume_Å3_per_atom": 20.5, "magnetic_order_without_4f_moments": "none", "dimensions_of_bonding": 2, "is_polar": true, "nearest_neighbours_Å": {"Tb–O": 2.25, "Pr–O": 2.35, "Pr–Br": 3.2, "Tb–Br": 3.23}, "neighbours": {"Pr": "4 O at 2.35 Å, 6 Br (4 at 3.20, 1 at 3.90 and 1 at 3.95 Å) and 4 Tb at 3.65 Å", "Tb": "4 O at 2.25 Å, 6 Br (4 at 3.23, 1 at 3.89 and 1 at 3.96 Å), 4 Pr at 3.65 Å and 4 Tb at 3.96 Å", "O": "2 Tb at 2.25 Å and 2 Pr at 2.35 Å", "Br1": "4 Tb at 3.23 Å and 2 Pr at 3.90 and 3.95 Å", "Br2": "4 Pr at 3.20 Å and 2 Tb at 3.89 and 3.96 Å"}, "shortest_distances_of_other_pairs_Å": {"Pr–Pr": 3.96}, "lowest_mixture_of_other_formulas": [{"formula": "PrOBr", "space_group": "P4/nmm", "share_of_atoms": 0.5, "formation_energy_eV_per_atom": -3.186, "structure_is_from": "the Materials Project"}, {"formula": "TbOBr", "space_group": "P4/nmm", "share_of_atoms": 0.5, "formation_energy_eV_per_atom": -3.299, "structure_is_by_analogy": true}], "energy_above_that_mixture_meV_per_atom": 17}, "notes_on_the_results": {"notes": ["DFT reaches this structure both by itself and after a learned potential has taken the relaxation's first steps. No distortion of lower symmetry was looked for, except any that an order of spins or orbitals brings, so the crystal may be unstable against one.", "Through its 4 O and 6 Br, Pr shares faces with 4 Pr and 4 Tb, edges with 4 Tb, and corners with 6 Pr. Through its 4 O and 6 Br, Tb shares faces with 4 Pr and 4 Tb, edges with 4 Pr, and corners with 6 Tb.", "The strongest bonds, judged by their lengths, form layers, and the shortest contact between those is Br–Br at 3.66 Å.", "The formation energy is relative to double hcp Pr, hcp Tb (taken without spin, though weak 5d moments would lower that metal by about 20 meV per atom in r²SCAN with 4f frozen), O₂ molecules and solid Br₂.", "Holding 4f in the core leaves false steps in formation energy from one lanthanide to the next. In our tests against measurement, and relative to La₂O₃, the sesquioxides in plain r²SCAN are bound too weakly by 0.4 eV for each Pr, 0.25 for Nd and 0.1 for Sm, and too strongly by up to 0.1 for Tb to Er and 0.2 for Tm. Gd's and Lu's, with 4f in the valence, are 0.15 and 0.2 too weak on that scale. The steps are smaller in alloys. The energy above the hull mostly cancels these steps. A frozen 4f shell overstates the lanthanides' contraction. In our r²SCAN tests against measured cells, insulators' volumes were typically 2% too large with Pr or Nd and 1 to 2% too small with Dy to Tm, against 0.5% too large with Y, La or Lu. Pr's filled 4f level can really lie above the anions' bands, and narrow the gap greatly. Pr₂O₃'s measured optical gap is 3.9 eV (quoted by Boust et al., arXiv:2110.00400), while in our test HSE06 gave 5.3 with Pr's 4f shell frozen. Tb's filled 4f level can really lie above the anions' bands, and narrow the gap greatly. Tb₂O₃'s measured optical gap is 3.8 eV (quoted by Gillen et al., arXiv:1208.0503), while in our test HSE06 gave 5.1 with Tb's 4f shell frozen.", "No moments survive from a start with parallel spins.", "The band gap is direct, at Γ."]}, "run_times": {"relaxation_and_ground_state": ["The learned potential PET-OMat, first guess at the structure, which DFT may not use (6 atoms): 10 s on 4 vCPUs (AMD EPYC).", "Our DFT code, r²SCAN+rVV10 single point, 2 runs (6 atoms, 64 k-points, spin-polarised): 12 s each on 4 vCPUs (Intel Xeon).", "Our DFT code, r²SCAN+rVV10 relaxation, 5 runs (6 atoms): from 15 s (64 k-points, 2 steps) to 24 s (64 k-points, 8 steps) on 4 vCPUs (Intel Xeon), summing to 89 s.", "Our DFT code, r²SCAN+rVV10 single point with band energies, 2 runs (6 atoms, 64 k-points): 13 s (bands at 4 k-points) and 16 s (bands at 70 k-points) on 4 vCPUs (Intel Xeon).", "Together these used 10 vCPU-minutes."]}}